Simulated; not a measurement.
{"title": "A matched pair for the selective deposition of Ru: Ru(tmm)(CO)₃, with SiMe₂(C₂H₄CF₃)(NMe₂) as the inhibitor, on Ru(0001) and on SiOCH", "precursor": "Ru(tmm)(CO)₃ [tricarbonyl(trimethylenemethane)ruthenium]", "inhibitor": "SiMe₂(C₂H₄CF₃)(NMe₂) [(dimethylamino)dimethyl(3,3,3-trifluoropropyl)silane]", "series": ["Selective deposition: Ru(tmm)(CO)₃ [tricarbonyl(trimethylenemethane)ruthenium], after each inhibitor, on two surfaces. The first is bare Ru(0001), and the second is methylated amorphous SiO₂ (a model of SiOCH), with 2.8 Si–CH₃ and 1.4 OH per nm²"], "method": "Plane-wave PAW DFT, on periodic slabs. Learned potentials quenched any glass and proposed the poses and paths, and r²SCAN+rVV10 refined the lowest, so it gives the structures, bond lengths and charges. The other functionals' energies are single points on those structures, with hybrids only where the slab has a gap. A lower pose or path may exist, and only a few sorts of first reaction were searched. On a layer those were up to three sorts at what is left of the surface, and one attack on the inhibitor.", "known_errors": "Such calculations failed our test of whether they predict a measured selectivity. A kinetic rule, which we fixed beforehand, turned their energies into a call of growth on one surface, on the other, or with no selectivity. It was right for 22 of 50 published cases (44%), where always saying “no selectivity” is right for 25. Of the 25 selective cases it got 6 and had 3 backwards, and it called 9 of the other 25 selective. Where all the functionals agreed it was right for 19 of 38. On 24 further cases it got 11, as does that same guess. This tests the slabs, the energies and that rule together, and says nothing of any one energy's accuracy. The simpler comparisons of rates that are given here weren't tested themselves, and neither they nor the methods' agreement should be read as a forecast of whether or where a film grows. Each surface is one small, ideal patch, which is taken to stay as it is. A rate is that of the most reactive site that was found, however scarce, so a face with few such sites can seem as reactive as one with many. Steps, grain boundaries, dirt, later reactions, the precursor's decomposition in the gas and the growth of nuclei are left out, so a ratio of first steps' rates isn't a film's selectivity. This method's transition states missed our check against measurements: r²SCAN+rVV10 put 18 of 19, mostly of small molecules on silicon and metals, lower against the gas than experiments do, and was off by 0.38 eV on average (76% of their mean size, or 3.7 decades in a rate at 250 °C), and rev-vdW-DF2 by 0.30 eV (59%). A second check judged r²SCAN+rVV10's mean errors by pass marks that we fixed beforehand. Its measurements are mostly of small molecules, and its desorptions mostly of weakly bound ones, near 200 K. The 55 free-energy barriers to desorption from metals were 22% off, mostly too high, which passes, but is no better than guessing one value for all (rev-vdW-DF2 was 30% off, mostly too low, and misses). Without Au and Ag r²SCAN+rVV10's error is 32%, which would miss. The 31 on bare oxides and graphite were 18% off, which passes (rev-vdW-DF2 was 29% off, and misses). The 20 prefactors of desorption were 1.5 decades off, mostly too high, which only just passes, but is no better than guessing one value for all. The 16 free-energy barriers to a first reaction on metals were 26% off, mostly too low, which misses (rev-vdW-DF2 was 26% off, mostly too low, and misses). The 14 free-energy barriers to a layer's decomposition on metals were 51% off, mostly too high, which misses, and is no better than guessing one value for all (rev-vdW-DF2 was 50% off, and misses). The worst was four times too high, in a perfect layer that left its fragments no free site, and 3 more layers gave no value. The 10 chances that a precursor reacts at a collision were 4.2 decades off, too high in 8, which misses, and is no better than guessing one value for all (rev-vdW-DF2 was 4.0 decades off, too high in 8, and misses). About half of those references are our estimates from the dose that saturates a face, whereas the calculation is for its best site. The 12 chances that H₂ or CH₄ reacts at a collision with a metal were 1.6 decades off, too high in 12, which passes (rev-vdW-DF2 was 1.0 decades off, too high in 10, and passes). The 43 full layers' densities were 27% off, which misses. On metals the outcome was right for 42 of 43 molecules that react on heating, and 18 of 27 that leave whole, which misses. Another 5 of its slowest cases hadn't ended. No rate was checked for a precursor of Mo, Ru or Hf, on a native oxide, or for any precursor on a layer. The SiOCH slab may not be in its lowest form. ", "definitions": "Energies are electronic ones, in eV, with no zero-point term. A binding energy, a top and a reaction energy count from the surface and the molecule apart, and are negative where they lie lower. A reaction's top is its highest saddle, or what stands in for one, and its products may lie higher still. Its barrier is that top above the whole molecule's bound state, as it's given. No barrier was searched between that state and the gas or a path's start, so the desorption barrier is taken as the binding's size. A reaction's values are those of the site where its path was followed, and its product may lie lower at another. A table of the fastest reaction's rates takes each method's own fastest at each temperature. But on a layer each reaction's way in from the gas was followed too, and gives the top where it's the harder step. A layer's loss counts from the intact layer, with any co-reactant apart. It's that of one of the better-held molecules, so a weaker one may go sooner, and the last ones later. A method that has no value for it is given r²SCAN+rVV10's in the fates. Those and the uptakes are a freshly dosed layer's, before any co-reactant. A star marks what is bound to the surface, and ·H a molecule or ligand that has taken up a hydrogen.", "rates": {"about": "Rates are by transition-state theory, from each named method's energies on r²SCAN+rVV10's structures, with a value for each temperature. The spread is the range of the methods' logarithms. rev-vdW-DF2 and optB88-vdW are close kin, so their agreement shows little. Gases are ideal, with their translation, rigid rotation, symmetry number and spin. Calculated vibrations are r²SCAN+rVV10's harmonic ones, of the whole molecule and of the surface's light atoms that it engages. A small imaginary one counts as real, and any under 50 cm⁻¹ is raised to that. Estimated vibrations come from a rule of ours, which turns a gas's rigid motions into soft vibrations and is fitted to calculated ones, so their prefactors are only typical ones. On 919 calculated states, most of them outside that fit, it misses the free energy's thermal part by 12% on average (about 13-fold in a rate at 280 °C), and by far more with bulky ligands, so it's shifted to match a like calculated state where there is one. For a bulky precursor that is bonded or reacting on an insulator's layer, that shift instead comes from fits of ours to how tightly its structure is held, made on about 4,000 calculated states. With each face left out in turn, they miss those states' thermal part by 5% on average (about threefold in a rate at 250 °C). They're less sure in the most crowded states, and at a top that is no saddle. On a conductor's layer the same fits are used, and are less sure, since they were made on insulators. They're corrected there by half of their mean miss on the clean face, for that precursor or else for others. Every site is taken to cover 0.2 nm², to match the calculated one, to ignore its neighbours and to trap each molecule that strikes it while it's empty. Desorption follows from that by detailed balance. “At once” marks a constant over kT/h, about 10¹³ s⁻¹, where this theory fails and no spread is given. A reaction's rate is how fast an unreacted site is converted for good, if that were its only reaction. A product can fall back until its by-product leaves, or until a further step uses it up, which is assumed to take a second. Only the time that a site spends unreacted is counted, so a rate can exceed that step's. A reaction with no barrier, whose product lies below the bound molecule, is taken straight from the gas, with no wait as that molecule, so its rate is an upper limit. A layer's group that leaves as a molecule counts as lost only once it's in the gas. An H atom that splits off an arriving molecule on a metal is assumed not to return. The rate includes the wait for a molecule, so it can't exceed the collisions, and methods that all reach that limit may still differ on the barrier. Tunnelling, other conformers and a weakly bound molecule's free gliding are left out, so the spread isn't the whole error. These are single steps on an ideal face, and not rates of growth.", "celsius": [150, 250, 350], "pressures_Pa": {"precursor": 10, "inhibitor": 100}}, "surfaces": {"Ru(0001)": {"is": "bare Ru(0001)", "work_function_eV": {"r²SCAN+rVV10": 5.15}}, "SiOCH": {"is": "methylated amorphous SiO₂ (a model of SiOCH), with 2.8 Si–CH₃ and 1.4 OH per nm²", "note": "This is one patch of 1.5 nm² of one glass, whose sites differ from each other and from other patches'. It has strained small rings, and hollows about 5 Å deep. Its methyls are all on top, where a real low-k film also has them inside, and often pores.", "slab's_band_edges_from_the_vacuum_eV": {"r²SCAN+rVV10": {"highest_filled": -7.73, "lowest_empty": -1.43}, "HSE06-D3(BJ)": {"highest_filled": -8.57, "lowest_empty": -1.24}}}}, "precursor_on_the_clean_surfaces": {"Ru(0001)": {"cell": "1.01 nm², 64 atoms before the gas, 3×3 k-points and 540 eV", "doubts": ["Some of these results are doubtful; see the notes after them."], "whole_molecule": {"held_by": "10 bonds between its C and the face's Ru, 3 bonds between its Ru and the face's Ru and 1 bond between its O and the face's Ru", "shortest_distances_Å": {"its C to the face's Ru": 2.0, "its Ru to the face's Ru": 2.66, "its O to the face's Ru": 2.19}, "its_most_stretched_bond": "Ru–C, by 61%", "bader_charge_of_the_bound_molecule_e": -1.39, "binding_energy_eV": {"r²SCAN+rVV10": -4.17, "rev-vdW-DF2": -3.54, "optB88-vdW": -3.2, "spread": "0.97 eV (23%)"}, "vibrations": "calculated", "desorption": {"log10_prefactor_per_second_at_250_C": 18.9, "log10_rate_constant_per_second": {"r²SCAN+rVV10": [-32.3, -22.5, -15.8], "rev-vdW-DF2": [-24.7, -16.3, -10.7], "optB88-vdW": [-20.7, -13.1, -8.0], "spread": [11.6, 9.4, 7.8]}}}, "fastest_reaction_by_r²SCAN+rVV10_at_250_C": {"equation": "Ru(tmm)(CO)₃ → C₇H₅O₃Ru* + H*, by C–H scission", "doubts": ["Its top is the highest structure on the lowest way through all that DFT's search calculated, and may be no true saddle.", "Some of these results are doubtful; see the notes after them."], "sort": "scission of one of its C–H bonds", "lengths_at_its_top_Å": {"C–H, parting": 1.57}, "bader_charge_of_the_gas's_atoms_at_its_end_e": -1.74, "barrier_eV": {"r²SCAN+rVV10": 0.26, "rev-vdW-DF2": 0.26, "optB88-vdW": 0.31, "spread": "0.05 eV (19%)"}, "top_eV": {"r²SCAN+rVV10": -3.91, "rev-vdW-DF2": -3.27, "optB88-vdW": -2.89, "spread": "1.02 eV (26%)"}, "reaction_energy_eV": {"r²SCAN+rVV10": -4.55, "rev-vdW-DF2": -3.88, "optB88-vdW": -3.49, "spread": "1.06 eV (23%)"}, "vibrations": "calculated", "log10_prefactor_per_second_at_250_C": 13.1, "notes_on_the_results": {"doubts": ["An approximate top stands in for its transition state, so its rate is rough."]}}, "log10_rate_of_the_fastest_reaction_per_site_per_second": {"r²SCAN+rVV10": [4.2, 4.2, 4.1], "rev-vdW-DF2": [4.2, 4.2, 4.1], "optB88-vdW": [4.2, 4.2, 4.1], "spread": [0.0, 0.0, 0.0]}, "other_reactions": [{"equation": "Ru(tmm)(CO)₃ → Ru(tmm)(CO)₂* + CO*", "doubts": ["Some of these results are doubtful; see the notes after them."], "r²SCAN+rVV10": {"top_eV": -3.94, "reaction_energy_eV": -4.26}, "notes_on_the_results": {"doubts": ["At 250 °C its product mostly falls back.", "Its top has no imaginary vibration among the atoms that were moved, so it's very flat, or needs more of the face to move.", "Its reaction energy is that of a lower form of the product, to which no way was calculated."]}}], "notes_on_the_results": {"doubts": ["The bound molecule has a bond far longer than in the gas (Ru–C, by 61%), so it's only loosely called whole. Its binding, and the barriers that count from it, are those of a molecule that has already opened or partly come apart."]}}, "SiOCH": {"cell": "1.45 nm², 109 atoms before the gas, 1×1 k-points and 540 eV", "whole_molecule": {"held_by": "1 hydrogen bond between its O and the face's H", "shortest_distances_Å": {"its O to the face's H": 2.1}, "bader_charge_of_the_bound_molecule_e": 0.0, "binding_energy_eV": {"r²SCAN+rVV10": -0.62, "rev-vdW-DF2": -0.55, "optB88-vdW": -0.78, "HSE06-D3(BJ)": -0.7, "ωB97M-V": -0.64, "spread": "0.23 eV (37%)"}, "vibrations": "calculated", "desorption": {"log10_prefactor_per_second_at_250_C": 17.4, "log10_rate_constant_per_second": {"r²SCAN+rVV10": [11.4, 12.6, "at once"], "rev-vdW-DF2": [12.3, "at once", "at once"], "optB88-vdW": [9.5, 11.0, 12.0], "HSE06-D3(BJ)": [10.5, 11.8, 12.7], "ωB97M-V": [11.2, 12.4, "at once"], "spread": [2.8, null, null]}}}, "fastest_reaction_by_r²SCAN+rVV10_at_250_C": {"equation": "O–H* + Ru(tmm)(CO)₃ → O–Ru(CO)₃(tmm·H)*", "doubts": ["Some of these results are doubtful; see the notes after them."], "sort": "addition of the face's O–H to its tmm ligand and its Ru", "lengths_at_its_top_Å": {"O–H, parting": 0.99, "H–C, forming": 1.87, "Ru–O, forming": 2.7}, "bader_charge_of_the_gas's_atoms_at_its_end_e": 0.73, "barrier_eV": {"r²SCAN+rVV10": 1.07, "rev-vdW-DF2": 1.01, "optB88-vdW": 1.0, "HSE06-D3(BJ)": 1.14, "ωB97M-V": 1.27, "spread": "0.27 eV (25%)"}, "top_eV": {"r²SCAN+rVV10": 0.46, "rev-vdW-DF2": 0.47, "optB88-vdW": 0.22, "HSE06-D3(BJ)": 0.44, "ωB97M-V": 0.63, "spread": "0.41 eV (89%)"}, "reaction_energy_eV": {"r²SCAN+rVV10": -0.94, "rev-vdW-DF2": -0.77, "optB88-vdW": -1.09, "HSE06-D3(BJ)": -0.95, "ωB97M-V": -1.05, "spread": "0.32 eV (34%)"}, "vibrations": "calculated", "log10_prefactor_per_second_at_250_C": 13.0, "notes_on_the_results": {"doubts": ["By r²SCAN+rVV10 at 250 °C its product mostly falls back, so its rate rests on the assumed further step, and would be higher if that is quicker.", "Its saddle is very loose, or another motion's.", "Its reaction energy is that of a lower form of the product, to which no way was calculated."]}}, "log10_rate_of_the_fastest_reaction_per_site_per_second": {"r²SCAN+rVV10": [-6.7, -6.1, -7.2], "rev-vdW-DF2": [-6.9, -7.6, -8.6], "optB88-vdW": [-4.0, -4.6, -6.1], "HSE06-D3(BJ)": [-6.5, -6.0, -7.2], "ωB97M-V": [-8.8, -7.3, -6.6], "spread": [4.8, 3.0, 2.5]}, "other_reactions": [{"equation": "Ru(tmm)(CO)₃ → Ru(tmm)(CO)₂* + CO", "r²SCAN+rVV10": {"top_eV": 1.2, "reaction_energy_with_the_by_product_in_the_gas_eV": 1.17}}]}}, "inhibitor_on_the_clean_surfaces": {"Ru(0001)": {"cell": "1.01 nm², 64 atoms before the gas, 3×3 k-points and 570 eV", "whole_molecule": {"held_by": "1 bond between its N and the face's Ru", "shortest_distances_Å": {"its N to the face's Ru": 2.35}, "its_most_stretched_bond": "Si–N, by 5%", "bader_charge_of_the_bound_molecule_e": -0.02, "binding_energy_eV": {"r²SCAN+rVV10": -1.64, "rev-vdW-DF2": -1.23, "optB88-vdW": -1.36, "spread": "0.41 eV (25%)"}, "vibrations": "calculated", "desorption": {"log10_prefactor_per_second_at_250_C": 19.9, "log10_rate_constant_per_second": {"r²SCAN+rVV10": [0.7, 4.4, 6.8], "rev-vdW-DF2": [5.6, 8.4, 10.2], "optB88-vdW": [4.1, 7.1, 9.2], "spread": [4.9, 4.0, 3.4]}}}, "fastest_reaction_by_r²SCAN+rVV10_at_250_C": {"equation": "SiMe₂(C₂H₄CF₃)(NMe₂) → C₇H₁₅F₃NSi* + H*, by C–H scission", "doubts": ["Some of these results are doubtful; see the notes after them."], "sort": "scission of one of its C–H bonds", "lengths_at_its_top_Å": {"C–H, parting": 1.44}, "bader_charge_of_the_gas's_atoms_at_its_end_e": -0.66, "barrier_eV": {"r²SCAN+rVV10": 0.31, "rev-vdW-DF2": 0.34, "optB88-vdW": 0.46, "spread": "0.15 eV (48%)"}, "top_eV": {"r²SCAN+rVV10": -1.33, "rev-vdW-DF2": -0.89, "optB88-vdW": -0.89, "spread": "0.44 eV (33%)"}, "reaction_energy_eV": {"r²SCAN+rVV10": -2.45, "rev-vdW-DF2": -1.96, "optB88-vdW": -1.9, "spread": "0.55 eV (22%)"}, "vibrations": "calculated", "log10_prefactor_per_second_at_250_C": 12.3, "notes_on_the_results": {"doubts": ["On its path the molecule comes near its periodic image, so the values include that contact.", "Its reaction energy is that of a lower form of the product, to which no way was calculated."]}}, "log10_rate_of_the_fastest_reaction_per_site_per_second": {"r²SCAN+rVV10": [5.3, 5.2, 5.2], "rev-vdW-DF2": [5.3, 5.2, 5.0], "optB88-vdW": [5.3, 5.2, 5.0], "spread": [0.0, 0.0, 0.2]}, "other_reactions": [{"equation": "SiMe₂(C₂H₄CF₃)(NMe₂) → SiMe₂(C₂H₄CF₃)* + NMe₂*", "doubts": ["Some of these results are doubtful; see the notes after them."], "r²SCAN+rVV10": {"top_eV": -0.57, "reaction_energy_eV": -2.33}, "notes_on_the_results": {"doubts": ["On its path the molecule comes near its periodic image, so the values include that contact.", "Its reaction energy is that of a lower form of the product, to which no way was calculated."]}}]}, "SiOCH": {"cell": "1.45 nm², 109 atoms before the gas, 1×1 k-points and 570 eV", "whole_molecule": {"held_by": "1 hydrogen bond between its N and the face's H", "shortest_distances_Å": {"its N to the face's H": 1.65}, "bader_charge_of_the_bound_molecule_e": 0.07, "binding_energy_eV": {"r²SCAN+rVV10": -0.93, "rev-vdW-DF2": -0.88, "optB88-vdW": -1.15, "HSE06-D3(BJ)": -0.96, "ωB97M-V": -0.91, "spread": "0.27 eV (29%)"}, "vibrations": "calculated", "desorption": {"log10_prefactor_per_second_at_250_C": 18.8, "log10_rate_constant_per_second": {"r²SCAN+rVV10": [8.9, 10.8, 12.1], "rev-vdW-DF2": [9.5, 11.3, 12.5], "optB88-vdW": [6.2, 8.7, 10.3], "HSE06-D3(BJ)": [8.6, 10.5, 11.9], "ωB97M-V": [9.1, 11.0, 12.2], "spread": [3.3, 2.6, 2.2]}}}, "fastest_reaction_by_r²SCAN+rVV10_at_250_C": {"equation": "O–H* + SiMe₂(C₂H₄CF₃)(NMe₂) → O–SiMe₂(C₂H₄CF₃)* + HNMe₂", "sort": "exchange of its NMe₂ with the face's O–H", "lengths_at_its_top_Å": {"O–H, parting": 1.6, "H–N, forming": 1.06, "Si–O, forming": 2.43}, "barrier_eV": {"r²SCAN+rVV10": 0.51, "rev-vdW-DF2": 0.5, "optB88-vdW": 0.44, "HSE06-D3(BJ)": 0.56, "ωB97M-V": 0.45, "spread": "0.12 eV (24%)"}, "top_eV": {"r²SCAN+rVV10": -0.42, "rev-vdW-DF2": -0.38, "optB88-vdW": -0.72, "HSE06-D3(BJ)": -0.39, "ωB97M-V": -0.46, "spread": "0.34 eV (81%)"}, "reaction_energy_with_the_by_product_in_the_gas_eV": {"r²SCAN+rVV10": -1.23, "rev-vdW-DF2": -1.11, "optB88-vdW": -1.38, "HSE06-D3(BJ)": -1.27, "ωB97M-V": -1.26, "spread": "0.27 eV (22%)"}, "desorption_barrier_of_the_by_product_eV": {"r²SCAN+rVV10": 0.36, "rev-vdW-DF2": 0.33, "optB88-vdW": 0.46, "HSE06-D3(BJ)": 0.37, "ωB97M-V": 0.37, "spread": "0.13 eV (36%)"}, "vibrations": "calculated", "log10_prefactor_per_second_at_250_C": 11.3}, "log10_rate_of_the_fastest_reaction_per_site_per_second": {"r²SCAN+rVV10": [1.1, 0.4, -0.1], "rev-vdW-DF2": [0.6, 0.0, -0.4], "optB88-vdW": [4.5, 3.2, 2.3], "HSE06-D3(BJ)": [0.7, 0.1, -0.3], "ωB97M-V": [1.5, 0.8, 0.2], "spread": [3.9, 3.2, 2.7]}}}, "inhibitor_layers": {"Ru(0001)": {"form": "a layer of SiC₇H₁₅NF₃ from SiMe₂(C₂H₄CF₃)(NMe₂), held by C–Ru and N–Ru bonds (SiMe₂(C₂H₄CF₃)(NMe₂) → SiC₇H₁₅NF₃* + ½ H₂)", "molecules_in_the_cell": 3, "molecules_per_nm2": 1.9, "height_Å": 6.2, "bonds_to_the_face": {"C–Ru": {"for_each_molecule": 2.7, "mean_Å": 2.29}, "N–Ru": {"for_each_molecule": 1.0, "mean_Å": 2.36}}, "share_of_the_face_hidden_from_above": 0.92, "widest_opening_from_above_Å": 1.3, "widest_opening_with_one_missing_Å": 5.2, "energy_of_adding_the_first_eV": {"r²SCAN+rVV10": -1.74, "rev-vdW-DF2": -1.38, "optB88-vdW": -1.37, "spread": "0.37 eV (21%)"}, "loss_by_heat": {"equation": "C₇H₁₅F₃NSi* → CH₂* + C₆H₁₃F₃NSi*", "doubts": ["Only the scission of one of each molecule's Si–C bonds was searched. Its other bonds may part far sooner.", "Some of these results are doubtful; see the notes after them."], "top_eV": {"rev-vdW-DF2": 0.18, "optB88-vdW": 0.23}, "reaction_energy_eV": {"rev-vdW-DF2": -0.24, "optB88-vdW": -0.14}, "vibrations": "calculated and estimated", "log10_rate_of_crossing_its_top_per_molecule_per_second": {"rev-vdW-DF2": [10.7, 11.3], "optB88-vdW": [10.1, 10.6, 10.9]}, "notes_on_the_results": {"doubts": ["By r²SCAN+rVV10 at 250 °C its product mostly falls back, so its rate of crossing is an upper limit on its decomposing by this path.", "In C₇H₁₅F₃NSi* → CH₂* + C₆H₁₃F₃NSi* nothing was followed to the gas. Its products lie where the path ended, which may be far above their lowest places. So the molecule may decompose nearly as fast as it crosses that top."]}}}, "SiOCH": {"form": "a layer of SiC₅H₁₀F₃ from SiMe₂(C₂H₄CF₃)(NMe₂), held by Si–O bonds, in place of some of the face's H (SiMe₂(C₂H₄CF₃)(NMe₂) + H* → SiC₅H₁₀F₃* + C₂H₇N)", "doubts": ["Some of these results are doubtful; see the notes after them."], "molecules_in_the_cell": 1, "molecules_per_nm2": 0.7, "height_Å": 3.5, "bonds_to_the_face": {"Si–O": {"for_each_molecule": 1.0, "mean_Å": 1.64}}, "share_of_the_face_hidden_from_above": 0.3, "widest_opening_from_above_Å": 8.3, "face's_protons_left_in_the_cell": {"O–H": 1}, "energy_of_adding_the_first_eV": {"r²SCAN+rVV10": -1.22, "rev-vdW-DF2": -1.11, "optB88-vdW": -1.38, "HSE06-D3(BJ)": -1.27, "ωB97M-V": -1.26, "spread": "0.27 eV (22%)"}, "notes_on_the_results": {"doubts": ["The layer that we call full hides 30% of the face, not counting the face's own groups, and has an opening 8.3 Å wide. One more molecule can be added, and only our criterion on its energy stops the layer there."]}}}, "precursor_on_a_full_layer": {"SiOCH": {"cell": "1.45 nm², with 127 atoms in the slab and its layer, 1×1 k-points and a cutoff of 570 eV", "not_searched": ["No attack on the inhibitor was searched, since none of the usual sorts suits it and this precursor."], "whole_molecule": {"held_by": "no bond or hydrogen bond, going by distances", "shortest_distances_Å": {"its H to an inhibitor's F": 2.5}, "height_of_its_Ru_above_the_undisturbed_layer's_highest_heavy_atom_Å": 0.2, "bader_charge_of_the_bound_molecule_e": 0.0, "binding_energy_eV": {"r²SCAN+rVV10": -0.6, "rev-vdW-DF2": -0.53, "optB88-vdW": -0.78, "HSE06-D3(BJ)": -0.63, "ωB97M-V": -0.63, "spread": "0.25 eV (42%)"}, "vibrations": "estimated", "desorption": {"log10_prefactor_per_second_at_250_C": 17.6, "log10_rate_constant_per_second": {"r²SCAN+rVV10": [11.7, 12.9, "at once"], "rev-vdW-DF2": [12.6, "at once", "at once"], "optB88-vdW": [9.6, 11.1, 12.1], "HSE06-D3(BJ)": [11.4, 12.6, "at once"], "ωB97M-V": [11.3, 12.5, "at once"], "spread": [3.0, null, null]}}}, "fastest_reaction_by_r²SCAN+rVV10_at_250_C": {"equation": "Ru(tmm)(CO)₃ → Ru(tmm)(CO)₂* + CO", "sort": "loss of its CO to the gas", "lengths_at_its_top_Å": {"Ru–C, parting": 3.1, "Ru–O, forming": 2.94}, "barrier_eV": {"r²SCAN+rVV10": 1.94, "rev-vdW-DF2": 1.98, "optB88-vdW": 1.85, "HSE06-D3(BJ)": 1.95, "ωB97M-V": 1.68, "spread": "0.30 eV (15%)"}, "reaction_energy_with_the_by_product_in_the_gas_eV": {"r²SCAN+rVV10": 1.49, "rev-vdW-DF2": 1.55, "optB88-vdW": 1.28, "HSE06-D3(BJ)": 1.45, "ωB97M-V": 1.14, "spread": "0.41 eV (28%)"}, "desorption_barrier_of_the_by_product_eV": {"r²SCAN+rVV10": 0.19, "rev-vdW-DF2": 0.1, "optB88-vdW": 0.21, "HSE06-D3(BJ)": 0.15, "ωB97M-V": 0.19, "spread": "0.11 eV (58%)"}, "vibrations": "estimated", "log10_prefactor_per_second_at_250_C": 13.2}, "log10_rate_of_the_fastest_reaction_per_site_per_second": {"r²SCAN+rVV10": [-17.1, -13.9, -11.7], "rev-vdW-DF2": [-18.3, -14.9, -12.6], "optB88-vdW": [-13.9, -11.3, -9.5], "HSE06-D3(BJ)": [-16.9, -13.7, -11.6], "ωB97M-V": [-13.6, -11.1, -9.4], "spread": [4.7, 3.8, 3.2]}, "other_reactions": [{"equation": "O–H* + Ru(tmm)(CO)₃ → O–Ru(CO)₃(tmm·H)*", "doubts": ["Some of these results are doubtful; see the notes after them."], "notes_on_the_results": {"doubts": ["At 250 °C its product mostly falls back.", "Its saddle wasn't followed down to the reactants and the products.", "Other bonds changed too, or an inhibitor was pushed up, and the energies include that."]}}]}}, "precursor_on_a_layer_with_one_molecule_missing": {"Ru(0001)": {"note": "These take the layer as given, though r²SCAN+rVV10 doesn't show it to stay at 150 or 250 or 350 °C.", "cell": "1.57 nm², with 154 atoms in the slab and its layer, 2×2 k-points and a cutoff of 570 eV", "not_searched": ["No further reaction was searched, since in the learned potential the precursor reacts freely with the face itself.", "The products of scission of its Ru–CO bond didn't keep their bonds as DFT relaxed them."], "whole_molecule": {"held_by": "bonding of its C to the face's Ru", "shortest_distances_Å": {"its C to the face's Ru": 2.26}, "height_of_its_Ru_above_the_undisturbed_layer's_highest_heavy_atom_Å": -1.3, "bader_charge_of_the_bound_molecule_e": -0.22, "binding_energy_eV": {"r²SCAN+rVV10": -1.28, "rev-vdW-DF2": -0.96, "optB88-vdW": -1.1, "spread": "0.32 eV (25%)"}, "vibrations": "estimated", "desorption": {"log10_prefactor_per_second_at_250_C": 17.6, "log10_rate_constant_per_second": {"r²SCAN+rVV10": [2.6, 5.5, 7.4], "rev-vdW-DF2": [6.3, 8.5, 10.0], "optB88-vdW": [4.7, 7.2, 8.9], "spread": [3.7, 3.0, 2.6]}}}, "fastest_reaction_by_r²SCAN+rVV10_at_250_C": {"equation": "Ru(tmm)(CO)₃ → its products* (Ru–C parted)", "doubts": ["Some of these results are doubtful; see the notes after them."], "sort": "the reaction of a pose as DFT relaxed it", "reaction_energy_eV": {"r²SCAN+rVV10": -3.8, "rev-vdW-DF2": -3.21, "optB88-vdW": -3.28, "spread": "0.59 eV (16%)"}, "vibrations": "estimated", "notes_on_the_results": {"doubts": ["No barrier was found on the path to its product, so its rate is an upper limit.", "That nothing hinders its way from the gas is the learned potential's finding alone."]}}, "log10_rate_of_the_fastest_reaction_per_site_per_second": {"r²SCAN+rVV10": [4.2, 4.2, 4.1], "rev-vdW-DF2": [4.2, 4.2, 4.1], "optB88-vdW": [4.2, 4.2, 4.1], "spread": [0.0, 0.0, 0.0]}}, "SiOCH": "The cell holds one molecule, so this is the clean surface."}, "comparison": {"about": "These are calculated steps on ideal slabs, and no forecast of whether or where a film grows, even where the methods agree. A rule that we built on such steps called 22 of 50 published cases of selective deposition rightly (44%), where always saying “no selectivity” gets 25. What follows comes from the same states as the rates above. The precursor's uptake is how often an empty site gains it for at least a second. Where the bound molecule stays that long, every collision is assumed to count, less any that a calculated saddle before that state turns back. Otherwise it's the collisions times the chance of its likeliest reaction that leaves its central atom there. It has a range where a product can fall back or carry that atom off, or where the whole molecule, if it ignored its neighbours, would fill most sites but leaves within a second, as the further step that uses that state up takes a second or no time. Where r²SCAN+rVV10 has a by-product leave within that second, its calculated exit is the further step, and gives no range. By our own criterion the inhibitor stays where a lone molecule takes the layer's form within 100 s at 100 Pa, and then can't return to the gas within a second. A form that loses an H to a metal, or an acidic one to a bare metallic nitride's N or a metal's adsorbed O (whose hop to the metal is assumed), stays instead unless it's over 0.2 eV uphill in free energy, with that H adsorbed or gone as H₂ at 0.1 Pa, and always where we lack the H's energy. The layer is then taken to be complete, unless heat removes one of its molecules, or takes one over the top of a scission on a metal (other than a β hydrogen's), within a second, which may only thin it, and the precursor then has no rate. Nor has it where a form that wouldn't last crosses such a top, or loses one of two fragments other than H, sooner than it returns to the gas. Otherwise, where no form stays the surface is taken to be clean, though a few molecules may still break there, and where only another form does, whose layer wasn't calculated, the precursor has no rate. A layer is full by our own cut-off on what a further molecule gains, and a missing molecule's site is as it was before the inhibitor came. Further bonds, cross-links and reactions of a molecule's leftover ligands are left out, and only a few sorts of loss were searched. A form that has given off a by-product is assumed not to return, though on a hydroxylated oxide it might, by taking a neighbouring OH's proton.", "the_inhibitor's_fate": {"Ru(0001)": {"note": "These leave out a possible way of decomposing, which wasn't searched.", "r²SCAN+rVV10": ["thins or decomposes", "thins or decomposes", "thins or decomposes"], "rev-vdW-DF2": ["thins or decomposes", "thins or decomposes", "thins or decomposes"], "optB88-vdW": ["thins or decomposes", "thins or decomposes", "thins or decomposes"]}, "SiOCH": {"note": "These leave out its decomposition, which has no calculated rate.", "r²SCAN+rVV10": ["stays", "stays", "stays"], "rev-vdW-DF2": ["stays", "stays", "stays"], "optB88-vdW": ["stays", "stays", "stays"], "HSE06-D3(BJ)": ["stays", "stays", "stays"], "ωB97M-V": ["stays", "stays", "stays"]}}, "log10_of_the_precursor's_uptake_on_Ru(0001)_over_that_on_SiOCH": {"without the inhibitor": {"r²SCAN+rVV10": [11.0, 10.3, "8.9 to 11.4"], "rev-vdW-DF2": [11.2, "9.9 to 11.8", "9.0 to 12.7"], "optB88-vdW": [8.2, "7.5 to 8.8", "7.0 to 10.2"], "spread": [3.0, 3.0, 2.5]}}, "at_250_C": {"without the inhibitor": "By r²SCAN+rVV10, on Ru(0001) the precursor binds by 4.2 eV and stays, and is assumed to be taken up at every collision, which is an upper limit, as any barrier on its way in is left out. On Ru(0001) its bound state already has a bond far longer than in the gas, and so is partly reacted. On SiOCH the precursor is taken up by reacting (O–H* + Ru(tmm)(CO)₃ → O–Ru(CO)₃(tmm·H)*), at about 10^-6 s⁻¹. On SiOCH that reaction may have an easier way than the one that is given, so the rate may be too low. Its calculated uptake is at least tenfold faster on Ru(0001) by all 3 methods."}}, "run_times": {"about": "Measured hours of all the calculations that this pair draws on, most of which other records share. A card is a GPU.", "programs": ["dft", "dft", "PET-MAD-S 1.6.0", "dft-python", "simple-dftd3 1.7"], "r²SCAN+rVV10": {"core_hours": 1514.91}, "rev-vdW-DF2": {"core_hours": 182.95}, "optB88-vdW": {"core_hours": 230.64}, "HSE06-D3(BJ)": {"core_hours": 29.51, "card_hours": 0.06}, "ωB97M-V": {"core_hours": 77.28, "card_hours": 0.12}, "searches, and other runs": {"core_hours": 567.37, "card_hours": 0.19}}}